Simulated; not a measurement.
{"what": "The passage of one Pb atom through graphene with a six-atom hole (one ring) whose 6 rim atoms are replaced by N.", "series": ["Metals through graphene with a six-atom hole (one ring) whose 6 rim atoms are replaced by N (the metal changes)", "Pb through openings in graphene (the opening changes)"], "method": "Plane-wave PAW DFT in our DFT code, with a smooth cutoff about 510 eV, Gaussian smearing of 0.05 eV, a dipole correction and a search for lower electronic states at each minimum and top. Structures, and every value that names no other method, are from r²SCAN+rVV10 on a shifted 2×2 k-mesh, at its own lattice constant. The values of HSE06+rVV10, rev-vdW-DF2, RPBE are single points at those structures, and not their own minima or saddles. HSE06's rVV10 has our DFT code's own fitted damping. RPBE has no dispersion. Each value under energies includes the change that r²SCAN+rVV10 gave on a shifted 4×4 k-mesh. The periodic cell is neutral, with one guest, and the sheet free-standing, with no substrate, metal film or field. Energies are static, with no zero-point or thermal terms, and with collinear spin and no spin–orbit coupling.", "search": "The learned potential PET-MAD-S 1.6 proposed the structures: it dropped the atom on up to ten spots of each face (or of one, where they're alike) and put it at 16 random places in the sheet, all within 3.4 Å of the defect's middle. The minima and tops given here were then relaxed in r²SCAN+rVV10, with every atom free and the cell fixed, the tops by a climbing elastic band. The atom was also dropped into the widest channel in r²SCAN+rVV10 itself. The path is the lowest over all those hops, which may be joined through copies by symmetry. Hops that looked far lower than the highest weren't climbed. No path was tried on which the atom stays behind in place of one of the sheet's, so a lower route may exist.", "lab_check": "The barriers are unchecked, as we found no measured one for a metal's passage through a known opening. Against related measurements, mostly on supported sheets or bulk crystals, r²SCAN+rVV10 missed two of our marks. Taking a top under the free atom's energy plus 0.3 eV as passable, it gave 4 of 5 reported outcomes (3 of them inferred with DFT's help), but not the only one that was blocked, Au at bilayer silica. For K on graphene it gave a binding 46% (0.46 eV) stronger, and a height just over 7% lower, than those on graphite, against marks of 25% and 7%. It met our marks on 6 bond lengths in graphene's holes (1.2% off on average; 4 are EXAFS fits of N-doped carbon powders) and on adatoms' sites and magnetism (5 of 6 right, but not Co's site).", "known_errors": "The search can miss a lower path or minimum. A second one, with other random starts and twice the effort, moved 5 of 58 random cases' barriers by over 0.1 eV: one down by 0.4 eV (53%), and four up by 8 to 14%. Another learned potential led DFT to a barrier over 0.1 eV lower in 2 of 27 (by 4 to 5%), and to such a deeper minimum in 1 of 28 (by 7% of its binding). Cells about twice as large moved 10 barriers by 0.05 eV on average (1.5% of their mean, but 45% of the smallest), and their binding energies by up to 7%, though the cases that depend most on the k-mesh weren't among them. In 4 cases VASP, on the same structures, differed by up to 0.02 eV in the barrier (at most 8%) and up to 0.13 eV in the binding energy (29% of that one).", "definitions": "A minimum counts if the guest has pulled none of the sheet's atoms from its place and lies within 4.2 Å of the defect's axis, or else only where no other was found. A landing is the lowest such one that an atom dropped from that side relaxed into, which can lie within the sheet, or at which the proposed paths stopped at over 0.5 Å from the middle on that side, if the way from there has the same top. A barrier is the path's top over that landing, so it leaves out the energy to get away again afterwards. The binding energy is the free atom's and the empty sheet's, less that of the deepest minimum that counts, which needn't lie on the path. A height is over the sheet's middle plane, as that lies about the atom. The solid metal is fcc Pb.", "empty_sheet": {"cell": "C60N6", "unstrained_lattice_constant_A": 2.455, "faces_are_alike": true, "widest_straight_channel_radius_to_the_nuclei_A": 2.84, "buckling_A": 0.01, "cell_moment_muB": {"r²SCAN+rVV10": 0.0, "HSE06+rVV10": 0.0, "rev-vdW-DF2": 0.0, "RPBE": 0.0}, "work_function_of_the_upper_face_eV": 4.77, "about": "This is the lowest form that was found from starts near the plain cut. One whose atoms have hopped to other sites could be lower.", "largest_move_as_the_opening_relaxed_A": 0.07}, "free_atom_moment_muB": {"r²SCAN+rVV10": 2.0, "HSE06+rVV10": 2.0, "rev-vdW-DF2": 2.0, "RPBE": 2.0}, "outcome": "From above the atom relaxes as far as it does from below, so no barrier was found on the way in. What holds it back is the depth of its minimum. In r²SCAN+rVV10 the opening holds the atom 4.3 eV more tightly than the perfect sheet does, so getting away costs more than passing.", "energies": {"barrier_from_above_eV": {"r²SCAN+rVV10": 0.0}, "binding_energy_eV": {"r²SCAN+rVV10": 4.74, "HSE06+rVV10": 4.56, "rev-vdW-DF2": 4.85, "RPBE": 3.98}, "deepest_minimum_over_the_solid_metal_eV": {"r²SCAN+rVV10": -1.64}, "deepest_minimum_over_an_adatom_on_the_perfect_sheet_eV": {"r²SCAN+rVV10": -4.27, "HSE06+rVV10": -4.1, "rev-vdW-DF2": -4.38, "RPBE": -4.01}}, "agreement": {"binding_energy": "The 4 functionals span 0.87 eV (18% of r²SCAN+rVV10's value), and agree on the sign."}, "landing_from_above": {"height_A": 0.0, "nearest_neighbours_A": {"N": [2.63, 2.67, 2.79, 2.87]}, "guest_hirshfeld_moment_muB": 0.42, "guest_bader_charge_e": 1.13, "largest_move_of_a_sheet_atom_A": 0.02, "cell_moment_muB": {"r²SCAN+rVV10": 1.03, "HSE06+rVV10": 1.01, "rev-vdW-DF2": 0.91, "RPBE": 0.96}, "work_function_of_the_upper_face_eV": 3.97}, "structures": {"about": "Cartesian positions in Å, from r²SCAN+rVV10, of the guest and of 24 of the sheet's atoms about its way.", "cell": [[14.728, 0.0, 0.0], [-7.364, 12.755, 0.0], [0.0, 0.0, 14.0]], "empty": ["C -1.16 3.50 0.00", "N 0.00 2.84 0.00", "C -1.22 4.94 0.00", "C 2.45 -2.76 0.00", "N 2.46 -1.42 0.00", "N 2.46 1.42 -0.01", "C 3.62 0.74 -0.01", "C 1.16 3.50 -0.01", "C 2.45 2.76 -0.01", "C 1.22 4.94 0.00", "C 3.62 -0.74 -0.01", "C 3.67 3.53 -0.01", "C -4.89 -1.41 0.00", "C -4.89 1.41 0.00", "C -3.62 0.74 0.01", "C -2.45 -2.76 0.01", "C -1.16 -3.50 0.01", "C -3.62 -0.74 0.01", "N -2.46 -1.42 0.01", "N -2.46 1.42 0.00", "C -3.66 3.53 0.00", "C -2.45 2.76 0.00", "N 0.00 -2.84 0.00", "C 1.16 -3.50 0.00"], "landing_from_above": ["Pb -0.14 0.15 0.00", "C -1.18 3.50 0.00", "N 0.00 2.82 0.00", "C -1.22 4.93 -0.01", "C 2.45 -2.76 0.00", "N 2.45 -1.42 0.00", "N 2.44 1.42 0.00", "C 3.61 0.74 0.00", "C 1.18 3.50 0.00", "C 2.45 2.77 0.00", "C 1.22 4.93 -0.01", "C 3.62 -0.74 0.00", "C 3.66 3.53 0.00", "C -4.88 -1.41 0.00", "C -4.88 1.41 0.01", "C -3.62 0.73 0.00", "C -2.44 -2.77 0.00", "C -1.17 -3.50 0.00", "C -3.62 -0.73 0.00", "N -2.44 -1.41 0.00", "N -2.44 1.41 0.00", "C -3.66 3.53 0.01", "C -2.44 2.77 0.00", "N 0.00 -2.83 0.00", "C 1.17 -3.50 0.00"]}, "run_times": ["relaxation with r²SCAN+rVV10 in our DFT code (2 atoms): 4 s on 8 vCPUs (AMD EPYC).", "starting structures, relaxed by the learned potential PET-MAD-S 1.6 (66 atoms): 56 s on 4 vCPUs (AMD EPYC).", "r²SCAN+rVV10 relaxations in our DFT code, with searches for lower electronic states, 8 runs (66 to 67 atoms): 69 to 747 s each on 16 vCPUs (AMD EPYC, Intel Xeon).", "a search for resting places and paths, by the learned potential PET-MAD-S 1.6 (67 atoms): 85 s on 8 vCPUs (Intel Xeon).", "single points in our DFT code, with searches for lower electronic states, by r²SCAN+rVV10, rev-vdW-DF2, RPBE, 3 runs (1 to 67 atoms): 186 to 550 s each on 16 vCPUs (AMD EPYC).", "HSE06+rVV10 single point in our DFT code, started from r²SCAN+rVV10's, with searches for lower electronic states (67 atoms): 32 s on one H100.", "HSE06+rVV10 single point in our DFT code, started from r²SCAN+rVV10's, with searches for lower electronic states, 2 runs (1 to 66 atoms): 31 to 32 s each on one H200.", "r²SCAN+rVV10 relaxation of the solid metal in our DFT code (1 atoms): 18 s on 8 vCPUs (AMD EPYC)."]}